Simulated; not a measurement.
{"formula": "Ba2LuInSe5", "space_group": "Cmc2_1", "property": "infrared spectrum", "method": {"name": "r²SCAN+rVV10, from the harmonic vibrations at Γ and the Born charges, with the response to a field in r²SCAN", "program": "dft", "known_error": "In our tests of r²SCAN on 200 measured infrared and Raman lines of 41 crystals, half of the frequencies were within 1.6% and nine in ten within 7%, soft ones worst, but no intensity was compared with a measurement."}, "notes": ["By symmetry, the optical modes are 9A2, seen in Raman spectra alone; and 17A1 + 8B1 + 17B2, seen in both Raman and infrared spectra.", "Only a few kinds of bond are examined in naming a mode's motion, so it may also stretch others.", "The lines are at their harmonic, transverse frequencies. Stability away from Γ wasn't calculated. Intensities are areas, averaged over directions and for a mole of the formula as it's written. A relative one has the largest as 100, and is null where symmetry forbids the line. Brackets give the direction of the field that is absorbed. Only the main shares of the kinetic energy are given.", "The remaining notes are on the crystal's structure and ground state.", "The gap in r²SCAN+rVV10 is typically 20 to 30% too narrow, by our tests."], "structure": {"cell": {"a": 4.232, "b": 18.725, "c": 13.304}, "sites": [["Ba", "4a", 0, 0.1179, 0], ["Ba", "4a", 0, 0.1337, 0.3692], ["Lu", "4a", 0, 0.211, 0.664], ["In", "4a", 0, 0.4477, 0.2447], ["Se", "4a", 0, 0.052, 0.6304], ["Se", "4a", 0, 0.291, 0.0274], ["Se", "4a", 0, 0.3116, 0.31], ["Se", "4a", 0, 0.3547, 0.6816], ["Se", "4a", 0, 0.4949, 0.9159]], "relaxed_in": "r²SCAN+rVV10", "starting_structure": "a calculated one from the Open Quantum Materials Database"}, "values": {"infrared_active_lines": 42, "strongest_line_cm-1": 143, "its_intensity_km_per_mol": 246, "total_intensity_km_per_mol": 1753, "highest_polar_longitudinal_frequency_cm-1": 252, "lines": [{"frequency_cm-1": 37, "symmetry": "A1 (∥ c)", "relative_intensity": 2, "raman_active": true, "kinetic_energy": "Se 45%, Lu 26%, Ba 17%"}, {"frequency_cm-1": 42, "symmetry": "A2", "relative_intensity": null, "raman_active": true, "kinetic_energy": "Lu 39%, Se 36%, In 21%"}, {"frequency_cm-1": 43, "symmetry": "A1 (∥ c)", "relative_intensity": 0, "raman_active": true, "kinetic_energy": "Ba 36%, In 30%, Se 30%"}, {"frequency_cm-1": 47, "symmetry": "B2 (∥ b)", "relative_intensity": 0, "raman_active": true, "kinetic_energy": "Ba 45%, Se 26%, Lu 25%"}, {"frequency_cm-1": 55, "symmetry": "A2", "relative_intensity": null, "raman_active": true, "kinetic_energy": "Ba 53%, Se 30%, In 16%"}, {"frequency_cm-1": 57, "symmetry": "B1 (∥ a)", "relative_intensity": 0, "raman_active": true, "kinetic_energy": "In 33%, Se 32%, Ba 32%"}, {"frequency_cm-1": 59, "symmetry": "A1 (∥ c)", "relative_intensity": 0, "raman_active": true, "kinetic_energy": "Se 34%, Ba 31%, In 22%"}, {"frequency_cm-1": 60, "symmetry": "B2 (∥ b)", "relative_intensity": 2, "raman_active": true, "kinetic_energy": "Se 47%, In 30%, Ba 20%"}, {"frequency_cm-1": 62, "symmetry": "B1 (∥ a)", "relative_intensity": 0, "raman_active": true, "kinetic_energy": "Lu 46%, Se 29%, In 19%"}, {"frequency_cm-1": 63, "symmetry": "A2", "relative_intensity": null, "raman_active": true, "kinetic_energy": "Ba 57%, Se 24%"}, {"frequency_cm-1": 65, "symmetry": "B2 (∥ b)", "relative_intensity": 0, "raman_active": true, "kinetic_energy": "Se 29%, Ba 24%, Lu 24%"}, {"frequency_cm-1": 66, "symmetry": "A2", "relative_intensity": null, "raman_active": true, "kinetic_energy": "Ba 32%, Se 28%, Lu 21%"}, {"frequency_cm-1": 67, "symmetry": "A1 (∥ c)", "relative_intensity": 9, "raman_active": true, "kinetic_energy": "Ba 47%, Se 23%, Lu 17%"}, {"frequency_cm-1": 71, "symmetry": "B2 (∥ b)", "relative_intensity": 5, "raman_active": true, "kinetic_energy": "In 40%, Se 26%, Ba 25%"}, {"frequency_cm-1": 78, "symmetry": "B2 (∥ b)", "relative_intensity": 12, "raman_active": true, "kinetic_energy": "Ba 42%, Se 36%, Lu 18%"}, {"frequency_cm-1": 78, "symmetry": "A1 (∥ c)", "relative_intensity": 7, "raman_active": true, "kinetic_energy": "Se 51%, Ba 23%"}, {"frequency_cm-1": 79, "symmetry": "B1 (∥ a)", "relative_intensity": 0, "raman_active": true, "kinetic_energy": "Ba 95%"}, {"frequency_cm-1": 88, "symmetry": "B2 (∥ b)", "relative_intensity": 3, "raman_active": true, "kinetic_energy": "Ba 72%, Se 20%"}, {"frequency_cm-1": 98, "symmetry": "A1 (∥ c)", "relative_intensity": 10, "raman_active": true, "kinetic_energy": "Ba 68%, Se 23%"}, {"frequency_cm-1": 103, "symmetry": "A1 (∥ c)", "relative_intensity": 1, "raman_active": true, "kinetic_energy": "Ba 50%, Se 39%"}, {"frequency_cm-1": 104, "symmetry": "B1 (∥ a)", "relative_intensity": 33, "raman_active": true, "kinetic_energy": "Se 79%, Lu 18%"}, {"frequency_cm-1": 104, "symmetry": "A2", "relative_intensity": null, "raman_active": true, "kinetic_energy": "Se 86%"}, {"frequency_cm-1": 107, "symmetry": "B2 (∥ b)", "relative_intensity": 14, "raman_active": true, "kinetic_energy": "Se 54%, Ba 24%, Lu 22%"}, {"frequency_cm-1": 108, "symmetry": "B1 (∥ a)", "relative_intensity": 20, "raman_active": true, "kinetic_energy": "Se 96%"}, {"frequency_cm-1": 115, "symmetry": "A1 (∥ c)", "relative_intensity": 1, "raman_active": true, "kinetic_energy": "Se 52%, Ba 31%, Lu 16%"}, {"frequency_cm-1": 116, "symmetry": "A2", "relative_intensity": null, "raman_active": true, "kinetic_energy": "Se 72%, Ba 26%"}, {"frequency_cm-1": 118, "symmetry": "B2 (∥ b)", "relative_intensity": 14, "raman_active": true, "kinetic_energy": "Ba 56%, Se 36%"}, {"frequency_cm-1": 119, "symmetry": "A2", "relative_intensity": null, "raman_active": true, "kinetic_energy": "Se 75%, Ba 21%"}, {"frequency_cm-1": 121, "symmetry": "B2 (∥ b)", "relative_intensity": 0, "raman_active": true, "kinetic_energy": "Se 90%"}, {"frequency_cm-1": 122, "symmetry": "A1 (∥ c)", "relative_intensity": 13, "raman_active": true, "kinetic_energy": "Se 70%, Ba 24%"}, {"frequency_cm-1": 124, "symmetry": "B1 (∥ a)", "relative_intensity": 69, "raman_active": true, "kinetic_energy": "Se 68%, Ba 31%"}, {"frequency_cm-1": 134, "symmetry": "B2 (∥ b)", "relative_intensity": 54, "raman_active": true, "kinetic_energy": "Se 72%, Ba 15%"}, {"frequency_cm-1": 136, "symmetry": "A1 (∥ c)", "relative_intensity": 68, "raman_active": true, "kinetic_energy": "Se 65%, Lu 31%"}, {"frequency_cm-1": 138, "symmetry": "A1 (∥ c)", "relative_intensity": 21, "raman_active": true, "kinetic_energy": "Se 65%, Ba 31%"}, {"frequency_cm-1": 143, "symmetry": "B1 (∥ a)", "relative_intensity": 100, "raman_active": true, "kinetic_energy": "Se 84%"}, {"frequency_cm-1": 143, "symmetry": "B2 (∥ b)", "relative_intensity": 72, "raman_active": true, "kinetic_energy": "Se 73%, Ba 22%"}, {"frequency_cm-1": 144, "symmetry": "A2", "relative_intensity": null, "raman_active": true, "kinetic_energy": "Se 82%"}, {"frequency_cm-1": 153, "symmetry": "A1 (∥ c)", "relative_intensity": 4, "raman_active": true, "kinetic_energy": "Se 84%"}, {"frequency_cm-1": 156, "symmetry": "B2 (∥ b)", "relative_intensity": 6, "raman_active": true, "kinetic_energy": "Se 76%"}, {"frequency_cm-1": 160, "symmetry": "A1 (∥ c)", "relative_intensity": 14, "raman_active": true, "kinetic_energy": "Se 77%, Lu 21%"}, {"frequency_cm-1": 171, "symmetry": "B2 (∥ b)", "relative_intensity": 6, "raman_active": true, "kinetic_energy": "Se 86%"}, {"frequency_cm-1": 173, "symmetry": "B2 (∥ b)", "relative_intensity": 29, "raman_active": true, "kinetic_energy": "Se 77%, Lu 21%"}, {"frequency_cm-1": 175, "symmetry": "A1 (∥ c)", "relative_intensity": 0, "raman_active": true, "kinetic_energy": "Se 88%"}, {"frequency_cm-1": 175, "symmetry": "B2 (∥ b)", "relative_intensity": 0, "raman_active": true, "kinetic_energy": "Se 96%"}, {"frequency_cm-1": 179, "symmetry": "A1 (∥ c)", "relative_intensity": 1, "raman_active": true, "kinetic_energy": "Se 93%"}, {"frequency_cm-1": 183, "symmetry": "A1 (∥ c)", "relative_intensity": 10, "raman_active": true, "kinetic_energy": "Se 71%, In 24%", "motion": "stretches In–Se"}, {"frequency_cm-1": 190, "symmetry": "B2 (∥ b)", "relative_intensity": 13, "raman_active": true, "kinetic_energy": "Se 65%, Lu 17%"}, {"frequency_cm-1": 202, "symmetry": "A2", "relative_intensity": null, "raman_active": true, "kinetic_energy": "Se 67%, In 33%", "motion": "stretches In–Se"}, {"frequency_cm-1": 202, "symmetry": "B1 (∥ a)", "relative_intensity": 49, "raman_active": true, "kinetic_energy": "Se 66%, In 34%", "motion": "stretches In–Se"}, {"frequency_cm-1": 240, "symmetry": "A1 (∥ c)", "relative_intensity": 42, "raman_active": true, "kinetic_energy": "In 52%, Se 48%", "motion": "stretches In–Se"}, {"frequency_cm-1": 251, "symmetry": "B2 (∥ b)", "relative_intensity": 4, "raman_active": true, "kinetic_energy": "Se 50%, In 49%", "motion": "stretches In–Se"}]}, "ground_state": {"method": "r²SCAN+rVV10", "program": "dft", "energy_above_hull_meV_per_atom": 0, "magnetic_order": "none"}, "notes_on_the_results": {"notes": ["The Born charges, as means over directions and each element's atoms, are 2.73 for Ba, 3.42 for Lu, 2.74 for In and −2.32 for Se. A line's dipole needn't follow from the mean Born charges, since their principal values run from 2.48 to 4.34 for Lu and from −3.28 to −1.55 for Se."]}, "run_times": {"this_property": ["r²SCAN+rVV10 finite-difference Γ-point phonons with their ground state (18 atoms, 40 k-points): 9.1 min on 16 vCPUs (Intel Xeon).", "r²SCAN DFPT permittivity and Born charges with their ground state (18 atoms, 40 k-points, further k-points of its own for the field's response): 2.2 min on 16 vCPUs (Intel Xeon).", "Together these used 3.0 vCPU-hours."]}}